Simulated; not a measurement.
{"property": "capture of carriers at a defect's level", "host": "monoclinic HfO₂", "formula": "HfO2", "space_group": "P2_1/c", "defect": "Zr on a site of Hf next to an interstitial H", "symbol": "Zr_Hf–H_i", "level": "(0/-1)", "method": "Every value is calculated by DFT, and not measured, in our plane-wave PAW DFT code. Each is under its method's name: the screened hybrid HSE06; DD-r²SCAN, which is r²SCAN with a share of 1/ε∞ = 0.22 of unscreened exact exchange; the middle-range hybrid HISS; or plain r²SCAN, whose gap is too narrow. The cell has 144 sites, on r²SCAN's lattice, with one mean-value k-point and smooth cutoffs centred on 510 eV (HSE06 and HISS) and 540 eV (DD-r²SCAN and r²SCAN). Each charge's start came from a search of many sites, shapes and spins in r²SCAN and HSE06, on an earlier build. HSE06 relaxed those starts. To find two states that a downhill path joins, one charge's structure is then given the other charge and relaxed. Each method relaxed both states at those spins, and followed each along the line through the minima, with closed shells kept unpolarised. Lower electronic states were searched for at both minima's structures, and not at the other points. The points take a looser SCF tolerance than the default, which moved a test's energy by under 0.2 meV. Where the carrier leaves its orbital on the defect, the difference of the two curves is extended as a straight line. Levels have Kumagai and Oba's correction (Phys. Rev. B 89, 195205), and count from that method's own band edges. The ions beyond the cell are added, as a second vibration that a point charge displaces, to the relaxation energies, Huang–Rhys factors, light, barriers and cross-sections. Cross-sections follow Alkauskas, Yan and Van de Walle (Phys. Rev. B 90, 075202), on each method's anharmonic curves. All take HSE06's electron–phonon coupling with the bands within 26 meV of the edge, uncorrected for the cell's charge, and a point charge's Sommerfeld factor at HSE06's harmonic mean mass. That analysis is by our own code. There is no spin–orbit coupling, dispersion term, vibrational entropy or narrowing of the gap by vibrations.", "lab_check": {"result": "This kind missed most of the marks that were set before it was compared with measurements. Only its levels passed. The figures are HSE06's, mostly for Si, Ge and GaN, and no gate oxide or silicon nitride was checked.", "levels": "Passed in HSE06 and DD-r²SCAN, and missed in the other two. 55 of 57 were found, and missed by 0.13 eV on average (10% of the gap), and by up to 0.67. DD-r²SCAN's missed by 0.13, HISS's by 0.18 and r²SCAN's by 0.28. Differences within a host missed by 0.14 eV, which is 90% of their mean size, though those over 0.2 eV had the right sign in 93% of pairs. The only three in oxides (Ga₂O₃ and ZnO) were all about 0.4 eV too shallow (34 to 71% of their depth). HSE06's gaps of GaN and AlN are 8% too narrow, and the other hybrids' 5 to 16% too wide. Oxides' gaps may be further off.", "relaxation_energies": "Missed. 20 were too large by 0.17 eV on average (53% of the measured mean), as an offset and not a factor, and the other hybrids' were larger still. In GaN about 0.07 eV of that comes from how the measured ones are defined. Changes within a host were good to 28%, and those over 0.1 eV had the right sign in 96% of pairs. Ten phonon energies were 37% too low, largely as they leave out the ions beyond the cell.", "light": "Missed. All 16 energies were too low, by 0.45 eV on average (17%; DD-r²SCAN's missed by 12% and HISS's by 11%) and by up to 1.3 in ZnO, though changes over 0.2 eV within a host all had the right sign. Ten widths in GaN were within 11% on average, but their order was unreliable.", "cross_sections": "Missed badly. 30 of 44 got a value. The 16 that release under three times their relaxation energy were off by a median factor of 10, and by up to 10⁵. The other 14 were off by a median factor of about 6,000, and by up to 10¹⁰ or more, nearly all too low, as were all 7 at attractive centres.", "barriers": "Missed. The cross-sections' own had a value for only 11, which missed by 0.02 eV on average, or as much as their size. Of the 16 classical barriers on the curves, 8 were under 0.1 eV, and the rest were 0.12 to 2.3 eV. So a high barrier or a small cross-section here doesn't show that the real capture is slow."}, "known_error": "A random sample, of 69 levels of 25 defects, was repeated in HSE06 in a cell about twice as large, at one k-point. In gaps over 2 eV the levels moved by 0.3% of the gap on average, the relaxation energies by 1.5% of their mean and the barriers by 5% of theirs. In narrower gaps those were 1.3%, 7% and 27%, the last mostly in a few cases. Cross-sections typically moved under twofold, but at worst by over 10⁵ (in Ge). By the later, fuller set of those repeats, about one in nine distances between the minima, and one in seven Huang–Rhys factors, moved by 10% or more. Searching 26 crossings in all coordinates changed their barriers by about 20% of their mean, and lowered 5 by over 0.1 eV. In a small cell, VASP's HSE06 repeated 172 sums of the two relaxation energies to 0.3% of their mean in the wider gaps, and to 0.5% in the narrower. In one more it ended in another electronic state, and was 55% higher. A barrier that rests on an extended curve is rough. Searching 61 defects again, with three times the random moves, found a lower state at 7 of their 183 stable charges (4%).", "definitions": "Q is the mass-weighted distance along the straight line from the higher charge's minimum (x = 0) to the lower's (x = 1). A charge's relaxation energy is its energy at the other's structure above its own minimum. Its phonon energy is from the cell's curvature along Q about that minimum, and its Huang–Rhys factor counts the phonons in its relaxation. A barrier on the curves is the least classical energy at which the two states meet, with the carrier at its band's edge. Tunnelling or a crossing off the line can make a real activation energy far lower, and a repulsive centre's field adds to it. Marcus's is (released − λ)²/4λ, for the mean relaxation energy λ, where the two are within twofold. A capture is inverted if it releases more than the final charge's relaxation energy. Light's energies are vertical ones, between the level and that band's edge. They're given where they lie in the gap and both charges keep the carrier on the defect, and don't show that it glows. A width is at half height, for a Gaussian. It takes one vibration along the line for all those in the cell, and so is narrower than they would give wherever soft and stiff ones both take part. A cross-section is for direct capture by many phonons alone, into one final structure, and is the coefficient over √(3kT/m), with the density-of-states mass. It leaves out capture through excited or hydrogen-like states, other vibrations, Auger capture and light, so a real one can be far larger. The carrier is taken to be in its band, though many oxides trap holes by themselves. A host's atom between the sites, with an empty site beside it, has sometimes just swung aside by about 1 Å, with its bonds whole. A small v is a vacancy.", "notes_with_values_in_HSE06_unless_they_name_another_method": ["In this host HSE06 traps a hole with no defect, about 0.11 eV from its band's edge. So a defect binds one only by as much as its level is deeper than that.", "Some of these results are doubtful; see the notes after them."], "band_gap_eV": {"HSE06": 5.72, "DD-r²SCAN": 6.58, "HISS": 6.58, "r²SCAN": 4.59}, "level_above_valence_band_eV": {"HSE06": 5.55, "DD-r²SCAN": 6.13, "HISS": 6.4, "r²SCAN": 4.67}, "distance_between_the_minima_u½Å": {"HSE06": 2.09, "DD-r²SCAN": 2.28, "HISS": 2.49, "r²SCAN": 1.71}, "longest_move_of_an_atom_Å": {"HSE06": 0.14, "DD-r²SCAN": 0.15, "HISS": 0.16, "r²SCAN": 0.13}, "part_of_each_relaxation_energy_from_ions_beyond_the_cell_eV": 0.28, "states": [{"charge": 0, "net_spin_μB": 1, "structure_in_HSE06": "One Zr lies on a 7-fold site of Hf, with 7 O at 2.13 to 2.25 Å and 1 H at 2.34 Å. One H lies between the sites, with 1 O at 0.98 Å. Those two atoms are 2.34 Å apart.", "relaxation_energy_eV": {"HSE06": 0.8, "DD-r²SCAN": 0.87, "HISS": 0.94, "r²SCAN": 0.62}, "phonon_energy_meV": {"HSE06": 30, "DD-r²SCAN": 29, "HISS": 29, "r²SCAN": 29}, "Huang_Rhys_factor": {"HSE06": 21.0, "DD-r²SCAN": 23.0, "HISS": 26.0, "r²SCAN": 15.0}}, {"charge": -1, "net_spin_μB": 0, "structure_in_HSE06": "One Zr lies on a 7-fold site of Hf, with 7 O at 2.09 to 2.30 Å and 1 H at 2.33 Å. One H lies between the sites, with 1 O at 0.98 Å. Those two atoms are 2.33 Å apart.", "relaxation_is_a_rough_one_from_an_extended_curve_in": "r²SCAN", "relaxation_energy_eV": {"HSE06": 0.63, "DD-r²SCAN": 0.7, "HISS": 0.78, "r²SCAN": 0.44}, "phonon_energy_meV": {"HSE06": 30, "DD-r²SCAN": 30, "HISS": 30, "r²SCAN": 26}, "Huang_Rhys_factor": {"HSE06": 15.0, "DD-r²SCAN": 17.0, "HISS": 20.0, "r²SCAN": 9.4}}], "electron_capture": {"reaction": "Zr_Hf–H_i(0) + e⁻ → Zr_Hf–H_i(-1)", "centre": "neutral", "energy_released_eV": {"HSE06": 0.17, "DD-r²SCAN": 0.45, "HISS": 0.18, "r²SCAN": -0.08}, "barrier_on_the_curves_eV": {"HSE06": 0.1, "DD-r²SCAN": 0.03, "HISS": 0.14, "r²SCAN": 0.18}, "Marcus's_barrier_eV": {"HSE06": 0.1, "DD-r²SCAN": 0.04, "HISS": 0.14, "r²SCAN": 0.18}, "absorbed_light_that_frees_the_carrier_eV": {"HSE06": 0.97, "DD-r²SCAN": 1.32, "HISS": 1.12, "r²SCAN": 0.54}, "doubts_on_the_cross_section": "A value over 2.7e-14 cm² passes what s-wave scattering allows at 300 K, so it only shows that the capture is very fast.", "direct_multiphonon_cross_section_at_300_K_cm²": {"HSE06": 1.7e-15, "DD-r²SCAN": 3.7e-14, "HISS": 4.5e-16, "r²SCAN": 4.6e-17}, "its_range_among_the_hybrids_in_decades": 1.9, "in_HSE06": {"coupling_eV_per_u½Å": 0.074, "coupling_taken_at": "Zr_Hf–H_i(-1)", "Sommerfeld_factor_at_300_K": 1.0, "coefficient_at_300_K_cm³_per_s": 1.6e-08, "cross_section_cm²": {"150 K": 6.9e-16, "450 K": 2.9e-15}, "its_activation_energy_near_300_K_eV": 0.04}}, "hole_capture": {"reaction": "Zr_Hf–H_i(-1) + h⁺ → Zr_Hf–H_i(0)", "centre": "attractive", "energy_released_eV": {"HSE06": 5.55, "DD-r²SCAN": 6.13, "HISS": 6.4, "r²SCAN": 4.67}, "barrier_on_the_curves_eV": {"HSE06": "over 2.5", "DD-r²SCAN": "over 2.5", "HISS": "over 2.5", "r²SCAN": "over 2.5"}, "Marcus's_barrier_eV": {"HSE06": "over 2.5", "DD-r²SCAN": "over 2.5", "HISS": "over 2.5", "r²SCAN": "over 2.5"}, "emitted_light_eV": {"HSE06": 4.75, "DD-r²SCAN": 5.26, "HISS": 5.46, "r²SCAN": 4.05}, "its_width_at_0_K_eV": {"HSE06": 0.48, "DD-r²SCAN": 0.49, "HISS": 0.5, "r²SCAN": 0.46}, "doubts_on_the_cross_section": "In HSE06 the capture releases over three times its relaxation energy, where one vibration gives far too little, and other routes usually take over. An attractive centre often captures much faster through its hydrogen-like states.", "direct_multiphonon_cross_section_at_300_K_cm²": {"HSE06": "under 1e-24", "DD-r²SCAN": "under 1e-24", "HISS": "under 1e-24", "r²SCAN": "under 1e-24"}, "in_HSE06": {"coupling_eV_per_u½Å": 0.0099, "coupling_taken_at": "Zr_Hf–H_i(-1)", "Sommerfeld_factor_at_300_K": 15.0}}, "agreement_between_methods": {"the_level_lies": {"in the gap's upper half": "HSE06, DD-r²SCAN and HISS", "outside the gap": "r²SCAN"}, "the_lower_barrier_on_the_curves_is": {"the electron's": "HSE06, DD-r²SCAN, HISS and r²SCAN"}, "the_electron's_capture_is": {"not inverted": "HSE06, DD-r²SCAN, HISS and r²SCAN"}, "the_hole's_capture_is": {"inverted": "HSE06, DD-r²SCAN, HISS and r²SCAN"}, "range_of_λ_among_the_hybrids_as_percent_of_its_mean": 18}, "atoms_in_HSE06": {"orbital_that_takes_the_carrier": "By Löwdin's projections at x = 0.5 and one k-point, which can make like atoms differ, it has 40% on Zr1 (mostly d), 16% on Hf3 (mostly d), 11% on Hf4 (mostly d) and 5% on Hf5 (mostly d), and 6% on the half of the atoms that is furthest from the defect.", "bonds_and_near_distances_that_change_most_Å_from_0_to_-1": ["O6–Zr1 2.216 → 2.299", "O4–Hf5 2.135 → 2.055", "Hf4–O11 2.141 → 2.198", "Hf3–O13 2.060 → 2.111", "Hf3–O12 2.157 → 2.207", "O1–Zr1 2.231 → 2.280"], "columns": "atom | place at x = 0, in Å from the defect's middle | move to x = 1, in Å | moments at x = 0 and 1, in μB | Bader charges likewise", "nearest_atoms": ["Zr1 | -1.15 -0.11 0.21 | -0.03 -0.07 0.05 | 0.50 0.00 | 2.36 2.13", "H1 | 1.15 0.11 -0.21 | -0.06 -0.01 -0.02 | 0.01 0.00 | 0.60 0.61", "O1 | 0.85 0.89 0.29 | -0.01 0.00 0.01 | 0.01 0.00 | -1.34 -1.35", "O2 | 0.29 -1.46 -0.61 | 0.06 0.05 -0.04 | 0.03 0.00 | -1.38 -1.38", "O3 | -0.25 -0.65 2.07 | -0.01 0.04 0.03 | 0.01 0.00 | -1.37 -1.37", "O4 | -2.73 -1.15 1.26 | -0.13 0.01 0.05 | 0.05 0.00 | -1.43 -1.44", "O5 | -2.15 -1.07 -1.50 | -0.01 0.00 -0.02 | 0.03 0.00 | -1.42 -1.42", "O6 | -1.65 1.46 -1.27 | -0.01 0.00 0.00 | 0.01 0.00 | -1.41 -1.41", "O7 | -2.09 1.57 1.38 | 0.00 0.01 0.00 | 0.02 0.00 | -1.41 -1.41", "O8 | 2.57 -1.12 1.14 | 0.00 0.00 0.00 | 0.00 0.00 | -1.42 -1.42", "O9 | 3.02 -1.02 -1.48 | 0.02 0.00 -0.01 | 0.00 0.00 | -1.42 -1.42", "Hf1 | 1.50 0.39 2.39 | -0.01 0.00 -0.01 | 0.01 0.00 | 2.76 2.75", "Hf2 | 1.99 2.66 -0.31 | -0.01 -0.01 0.01 | 0.00 0.00 | 2.77 2.77", "O10 | 1.21 1.95 -2.17 | -0.01 0.00 0.00 | 0.00 0.00 | -1.36 -1.36", "Hf3 | -3.16 -2.59 -0.25 | 0.07 0.03 0.03 | 0.11 0.00 | 2.71 2.55", "Hf4 | -1.42 -2.17 2.79 | -0.02 -0.01 -0.07 | 0.05 0.00 | 2.75 2.63", "Hf5 | -3.64 0.43 2.37 | 0.00 0.01 0.01 | 0.03 0.00 | 2.76 2.72", "O11 | -0.66 -1.52 4.68 | 0.01 0.01 -0.02 | 0.00 0.00 | -1.36 -1.36", "O12 | -3.93 -3.25 -2.15 | 0.01 0.00 0.00 | 0.00 0.00 | -1.36 -1.36", "O13 | -4.35 -4.11 0.45 | 0.00 0.00 0.01 | 0.00 0.00 | -1.36 -1.36"]}, "curves_in_HSE06": {"columns": "x | Q in u½Å | the cell's energy in eV above its own minimum, of Zr_Hf–H_i(0) | of Zr_Hf–H_i(-1). Brackets mark a point that the curve leaves out, as one charge's electrons are changing their state there or before it, and a dash one that wasn't obtained.", "points": ["-2.62 | -5.47 | 2.726 | –", "-1.88 | -3.93 | 1.381 | –", "-1.17 | -2.43 | 0.569 | (0.932)", "-0.53 | -1.11 | 0.128 | (0.603)", "0.00 | 0.00 | 0.000 | 0.341", "0.25 | 0.52 | 0.031 | 0.213", "0.50 | 1.04 | 0.125 | 0.103", "0.75 | 1.57 | 0.286 | 0.027", "1.00 | 2.09 | 0.518 | 0.000", "1.57 | 3.29 | 1.335 | 0.166", "2.08 | 4.34 | 2.397 | 0.619", "2.59 | 5.41 | 3.824 | 1.413", "3.12 | 6.52 | 5.670 | 2.610"]}, "repeats": {"HSE06_in_96_sites_at_one_k_point": {"level_above_valence_band_eV": 5.56, "distance_u½Å": 2.08, "relaxation_energies_eV": [0.81, 0.65], "barriers_eV": {"electron": 0.11, "hole": "over 2.5"}, "sum_of_that_cell's_own_two_relaxation_energies_at_those_structures_eV": {"HSE06 in our DFT code": 0.806, "HSE06 in VASP 6.6.1, at 600 eV": 0.79, "the RPA on HSE06's orbitals, in our DFT code, for which one k-point is rough, above all in a narrow gap": 0.867}}, "HSE06_in_288_sites_at_one_k_point": {"level_above_valence_band_eV": 5.56, "distance_u½Å": 2.21, "relaxation_energies_eV": [0.8, 0.59], "barriers_eV": {"electron": 0.1, "hole": "over 2.5"}, "cross_sections_at_300_K_cm²": {"electron": 1.5e-15, "hole": "under 1e-24"}}}, "host_crystal": {"primitive_cell_Å": ["5.1136 0.0000 -0.0068", "0.0000 5.1816 0.0000", "-0.8647 0.0000 5.2237"], "supercell_matrix": [[-1, 2, -1], [1, 2, 1], [2, -1, -1]], "nearest_image_Å": 12.4, "means_over_directions_in_r²SCAN": {"optical_permittivity": 4.55, "static_permittivity": 17.6, "mean_longitudinal_optical_phonon_meV": 83}, "masses_of_one_band_and_valley_in_HSE06": {"electron": {"density_of_states": 1.6, "harmonic_mean": 1.3}, "hole": {"density_of_states": 3.1, "harmonic_mean": 2.7}}}, "notes_on_the_results": {"notes_with_values_in_HSE06_unless_they_name_another_method": ["Zr_Hf–H_i(0) is never the lowest charge (a negative U), by at least 1.13 eV: +1 and -1 are equal at 4.03 eV from the valence band's edge.", "This Zr_Hf–H_i(-1) lies 2.65 eV above the lowest that was found at that charge, and so is metastable. The level between the two charges' lowest states is at 2.90 eV from the valence band's edge.", "At the other charge's structure Zr_Hf–H_i(-1) has a lower electronic state than the one whose values are given: by 0.06 eV in HSE06 (net spin 0 μB), 0.11 eV in DD-r²SCAN (net spin 0 μB) and 0.17 eV in HISS (net spin 0 μB).", "In r²SCAN the level lies outside the gap, so one of the two charges would give up its carrier to a band."]}, "run_times": ["HSE06 relaxation and search for lower electronic states in our DFT code (145 atoms): 31 s on one H100.", "HSE06 relaxation and search for lower electronic states in our DFT code, 3 runs (145 atoms): 33 to 40 s each on one H200.", "HSE06 in our DFT code: both charges' relaxations, the points of both curves, and the searches for lower electronic states, 3 runs (97 to 289 atoms): 183 to 847 s each on one H200.", "HSE06 relaxation of the perfect supercell, and band edges in the primitive cell, in our DFT code, 3 runs (96 to 288 atoms): 12 to 42 s each on one H200.", "HSE06 electron–phonon couplings with the band edges in our DFT code, 2 runs (145 to 289 atoms): 78 to 303 s each on one H200.", "DD-r²SCAN in our DFT code: both charges' relaxations, the points of both curves, and the searches for lower electronic states (145 atoms): 359 s on one H200.", "DD-r²SCAN relaxation of the perfect supercell, and band edges in the primitive cell, in our DFT code (144 atoms): 17 s on one H200.", "HISS in our DFT code: both charges' relaxations, the points of both curves, and the searches for lower electronic states (145 atoms): 310 s on one H200.", "HISS relaxation of the perfect supercell, and band edges in the primitive cell, in our DFT code (144 atoms): 49 s on one H200.", "r²SCAN in our DFT code: both charges' relaxations, the points of both curves, and the searches for lower electronic states (145 atoms): 1,018 s on 32 vCPUs (AMD EPYC).", "r²SCAN relaxation of the perfect supercell, and band edges in the primitive cell, in our DFT code (144 atoms): 20 s on 32 vCPUs (AMD EPYC).", "two points in the RPA on HSE06's orbitals in our DFT code, in the small cell, 2 runs (97 atoms): 273 to 474 s each on one H200."]}